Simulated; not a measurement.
{"formula": "ZrCo2SiC", "space_group": "Cmcm", "property": "altermagnetism and spin splitting", "method": {"name": "r²SCAN", "program": "dft", "known_error": "Its classing of a given order agreed with a second analysis for all 137 antiferromagnets in our tests, so it is as sure as the calculated order and structure."}, "notes": ["The remaining notes are on the crystal's structure and ground state.", "r²SCAN puts the magnetic metals Cr, Fe and Co too low in energy beside many of their compounds, so one that has been made can seem unstable, most of all where that element is among its competing phases.", "r²SCAN can give a metal moments that are too large, or that the real one lacks, and can choose the wrong order."], "values": {"is_altermagnet": false, "largest_spin_moment_within_a_sphere_μB": 0.67, "best_other_order_less_best_altermagnet_meV_per_magnetic_atom": -41}, "structure": {"cell": {"a": 3.506, "b": 10.456, "c": 6.558}, "sites": [["Zr", "4c", 0, 0.4591, 0.25], ["Co", "8f", 0, 0.1656, 0.0583], ["Si", "4c", 0, 0.7343, 0.25], ["C", "4a", 0, 0, 0]], "relaxed_in": "r²SCAN", "starting_structure": "a calculated one, made by putting other elements into a structure from the Materials Project or the Crystallography Open Database and relaxing it with the learned potential PET-OMat"}, "ground_state": {"method": "r²SCAN", "program": "dft", "energy_above_hull_meV_per_atom": 46, "magnetic_order": "antiferromagnetic"}, "notes_on_the_results": {"notes": ["In the calculated order, spins are parallel out to 3.51 Å, and opposed in all of the Co–Co pairs at 3.55 Å and in none at 4.04 Å. The real crystal's pattern can be another.", "It isn't an altermagnet, since a translation takes one spin's atoms to the other's, which makes the two spins' bands the same at every k-point. Of the orders that were searched, the best altermagnet lies 41 meV per Co higher. That compares the best order of each sort on the structure and k-points of the search's rougher runs, and so leaves out what each gains by relaxing."]}}